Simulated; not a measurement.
{"formula": "Nb3AlC2", "space_group": "P6_3/mmc", "property": "electron–phonon coupling and superconductivity", "method": {"name": "Harmonic phonons and their coupling to the electrons by linear response in r²SCAN, without spin–orbit coupling, and then the isotropic Eliashberg equations, with an assumed μ* of 0.13, the conventional value (arXiv:cond-mat/9604124), which we take at the phonons' root mean square energy", "program": "dft", "known_error": "In our tests on 39 superconductors it gave 0.3 to 5.5 times the measured transition temperature, and typically 1.3 times, on 20 its λ was typically 1.5 times the value inferred from experiment, and a few metals that hardly superconduct, or don't, got transitions of up to 12 K."}, "notes": ["The mesh of phonons stands for a supercell 12 Å wide. The electrons' smearing of 0.4 eV, with which the phonons were calculated, can hide a weak charge-density wave. For the sums over the Fermi surface, the phonons and their coupling were interpolated onto a much denser mesh.", "Our own script gets the gap at 0 K, which is Δ and not 2Δ, from the isotropic transition by Mitrović's fit, the coherence length from that gap, and the penetration depth from λ and the plasma energy, as means over directions for a crystal without defects."], "caution": "Some of these results are doubtful; see the notes after them.", "structure": {"cell": {"a": 3.113, "c": 19.222}, "sites": [["Nb", "2a", 0, 0, 0], ["Nb", "4f", "1/3", "2/3", 0.1335], ["Al", "2b", 0, 0, 0.25], ["C", "4f", "1/3", "2/3", 0.5688]], "relaxed_in": "r²SCAN", "starting_structure": "a calculated one from the Materials Project"}, "values": {"electron_phonon_coupling_lambda": 0.4, "lambda_by_the_element_that_moves": {"Nb": 0.21, "Al": 0.05, "C": 0.14}, "three_lowest_branches_share_of_lambda_percent": 15, "most_strongly_coupled_share_of_the_zone_that_gives_half_of_lambda_percent": 31, "superconducting_temperature_K": 0.55, "superconducting_temperature_at_other_mu_star_K": {"0.10": 1.3, "0.16": 0.18}, "superconducting_temperature_anisotropic_K": 0.63, "superconducting_temperature_by_mcmillans_formula_K": 0.68, "superconducting_temperature_by_allen_and_dynes_formula_K": 0.7, "superconducting_gap_meV": 0.084, "london_penetration_depth_nm": 98, "coherence_length_nm": 600, "sommerfeld_coefficient_with_phonon_enhancement_mJ_per_K2_per_mol_of_formula_units": 5.1, "states_of_both_spins_at_fermi_level_per_eV_per_atom": 0.26, "plasma_energy_eV": 2.4, "root_mean_square_fermi_speed_1e6_m_per_s": 0.33, "coupling_weighted_logarithmic_mean_phonon_energy_meV": 33, "coupling_weighted_root_mean_square_phonon_energy_meV": 48, "lambda_times_mean_square_phonon_energy_meV2": 910, "phonon_energy_below_which_half_of_lambda_lies_meV": 27, "highest_phonon_energy_meV": 82}, "ground_state": {"method": "r²SCAN", "program": "dft", "energy_above_hull_meV_per_atom": 0, "magnetic_order": "none"}, "notes_on_the_results": {"notes": ["The density of states is averaged over much less than 0.1 eV, and a mean over that range differs from it.", "The anisotropic transition temperature is from equations that let the gap vary over the Fermi surface, and follow the density of states away from the Fermi level. At a quarter of that temperature, the middle 90% of the states at the Fermi level have gaps of 0.066 to 0.109 meV, a spread of 46% of their mean. With a transition under 1 K, that spread is unsure, and isn't among the values.", "With an eighth of the points on the mesh for the Fermi surface, λ comes out within 1%, and the transition within 0.1 K. The full mesh's density of states is within 3% of the converged one. The phonons' own mesh wasn't refined. At q = (0, 0, 0.5) and q = (0.5, 0, 0.5) in the reciprocal axes of the cell that is given, where a distortion would double the primitive cell, the phonons are merely interpolated, so an instability there could be missed."]}, "run_times": {"this_property": ["r²SCAN single point, 2 runs (12 atoms): 5 s (128 k-points) and 14 s (768 k-points) on 4 vCPUs.", "r²SCAN relaxation, 2 runs (12 atoms, 5 steps): 16 s (288 k-points) and 30 s (768 k-points) on 4 vCPUs (Intel Xeon 6975P-C).", "r²SCAN DFPT electron–phonon coupling with its ground state, Boltzmann resistivity and Eliashberg equations (12 atoms, 432 k-points, 16-point q-mesh, 8,192-point fine k- and q-mesh): 19 min on 60 vCPUs (Intel Xeon).", "Together these used 19 vCPU-hours."]}}